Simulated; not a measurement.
{"formula": "MnSb2F12", "space_group": "P-1", "property": "magnetic ground state among collinear orders", "method": {"name": "r²SCAN+U+rVV10 (U = 1.7 eV on Mn)", "program": "dft", "known_error": "On oxides and halides with a U in our tests, it told rightly whether a magnet has a net moment or is an antiferromagnet in 158 of 184, missed measured ordered moments by 0.3 μB on average, and gave an order to 10 of 11 that really have none."}, "notes": ["The moments are spins alone, and a site's is that within a sphere whose radius is about 0.4 of its atom's shortest bond.", "The values with spin–orbit coupling rest on a further run, with no atom moved and the spins started along c. All the others leave it out.", "In our tests on five chlorides and bromides, the gap in r²SCAN with a U was up to 1.5 eV too narrow. We have tested no fluoride, whose gap may be several eV too narrow."], "caution": "Some of these results are doubtful; see the notes after them.", "structure": {"cell": {"a": 4.988, "b": 5.497, "c": 8.547, "alpha": 74.42, "beta": 89.86, "gamma": 63.13}, "sites": [["Mn", "1a", 0, 0, 0], ["Sb", "2i", 0.2569, 0.5153, 0.7292], ["F", "2i", 0.0337, 0.2583, 0.4536], ["F", "2i", -0.0037, 0.7292, 0.8657], ["F", "2i", 0.0652, 0.2728, 0.7939], ["F", "2i", 0.4473, 0.7431, 0.7125], ["F", "2i", 0.4737, 0.7334, 0.0646], ["F", "2i", 0.4651, 0.7369, 0.3706]], "relaxed_in": "r²SCAN+U+rVV10 (U = 1.7 eV on Mn)", "starting_structure": "a measured one from the Crystallography Open Database"}, "values": {"magnetic_order": "antiferromagnetic", "kind_of_order_is_decided_in_this_method": true, "net_moment_μB_per_formula_unit": 0.0, "site_moments_μB": {"Mn": [4.28, -4.28]}, "with_spin_orbit": {"sizes_of_spin_moments_μB": {"Mn": 4.28}}, "without_it_on_the_same_k_points": {"sizes_of_spin_moments_μB": {"Mn": 4.28}}, "list_of_orders": [{"order": "the ground state's order (spins opposed in none of the Mn–Mn pairs at 4.99 Å, all at 5.50 Å and none at 8.55 Å)", "energy_meV_per_magnetic_atom": -1.8}, {"order": "spins opposed in none of the Mn–Mn pairs at 4.99 Å, all at 5.50 Å and all at 8.55 Å", "energy_meV_per_magnetic_atom": -1.8}, {"order": "spins opposed in all of the Mn–Mn pairs at 4.99 Å, half at 5.50 Å and all at 8.55 Å", "energy_meV_per_magnetic_atom": -1.5}, {"order": "spins opposed in all of the Mn–Mn pairs at 4.99 Å, half at 5.50 Å and none at 8.55 Å", "energy_meV_per_magnetic_atom": -1.5}, {"order": "parallel spins", "energy_meV_per_magnetic_atom": 0}]}, "ground_state": {"method": "r²SCAN+U+rVV10", "program": "dft", "energy_above_hull_meV_per_atom": 0}, "notes_on_the_results": {"notes": ["By their coarse meshes of k-points, the list's energies can be several meV off.", "Its volume ends 7% smaller than in the measured structure from which it began. The calculation leaves out thermal and zero-point expansion.", "Spins are parallel out to 4.99 Å, and opposed in all of the Mn–Mn pairs at 5.50 Å. The spins form alternating (010) layers, 4.7 Å apart.", "This is the lowest state found from eight collinear starts. The list's distances and energies, per Mn, are from rougher runs with fewer k-points, on the structure relaxed from parallel spins. With the full k-points, and relaxed only where that promised a gain, this state lies 1.8 meV per Mn below parallel spins. The list leaves out further states, from 0.0 up."]}}